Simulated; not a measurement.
{"formula": "Zr2N2Se", "space_group": "P6_3/mmc", "property": "point defect", "of": {"defect": "interstitial Se"}, "method": {"name": "HSE06 supercell at one k-point, with the atoms held where r²SCAN left them after a search in PBEsol, and corrected for its size", "program": "VASP 6.6.1, with our DFT code for the band gap and the permittivities, and pydefect 0.10.1 for the correction"}, "notes": ["Charges from +2 to −2 were calculated, in a supercell of 70 atoms whose images lie 9.7 Å apart. There, at one mean-value k-point, away from Γ, VASP relaxed 22 defect structures with PBEsol, and then, with r²SCAN, the best at each charge that the defect held. A relaxation stops, often at its first step in the second functional, once it is predicted to gain under 4 meV more in the first or 8 meV in the second, and that gain is counted. One that runs out of steps may have up to 50 meV left. The size correction (after Kumagai and Oba) uses a static permittivity of 21 to 28 by axis.", "Only its likeliest places were calculated, so a lower one may have been missed. Only the nearest neighbours are listed, so longer bonds may be left out."], "caution": "The crystal's structure or ground state is in some doubt; see the notes after the results.", "structure": {"cell": {"a": 3.653, "c": 13.259}, "sites": [["Zr", "4f", "1/3", "2/3", 0.0982], ["N", "4f", "1/3", "2/3", 0.5658], ["Se", "2b", 0, 0, 0.25]], "relaxed_in": "r²SCAN", "starting_structure": "a calculated one from the Materials Project"}, "values": {"host_band_gap_eV": 1.16, "stable_charges": [2, 0], "further_charges_may_be_stable": true, "transition_levels": [{"charges": "+2/0", "above_valence_band_eV": 0.51, "below_conduction_band_eV": 0.64}]}, "ground_state": {"method": "r²SCAN", "program": "our DFT code", "energy_above_hull_meV_per_atom": 0, "magnetic_order": "none"}, "notes_on_the_results": {"notes": ["VASP then ran HSE06 on three of the defect's structures and on the perfect cell, with the atoms held. Those are the states that were stable in r²SCAN or might become so, and the hybrid hasn't tested any other charge. The valence-band top is the perfect cell's highest level, moved by r²SCAN's step from its k-point to the true top, and the gap of 1.2 eV is HSE06's by our DFT code.", "As the Fermi level rises through the gap, the defect's charge goes from +2 to 0. (+2/0) lies 0.51 eV above the valence-band top and 0.64 eV below the conduction-band bottom. It takes more than one electron at once, but there the charge +1 lies 0.06 eV higher, so near that a negative U isn't shown. No negative state was found to be stable in the gap.", "Counting from the valence-band top, the study from r²SCAN's energies, in the same gap, has (+2/0) at 0.53 eV.", "At a charge of 0, it has 2 Se at 2.27 to 2.69 Å and 2 Zr at 2.59 Å, and one Se atom has moved 1.1 Å away from it. At a charge of +2, it has 3 Se at 2.25 to 2.68 Å and 2 Zr at 2.52 Å, and one Se atom has moved 0.8 Å away from it.", "The remaining notes are on the crystal's structure and ground state.", "Learned potentials relaxed some other structures of this formula and put them higher, and DFT didn't calculate them, so one may still be lower.", "At its size, the gap in r²SCAN is typically 20 to 40% too narrow, by our tests, and can be under half the real one."], "on_the_method": {"known_error": "This sort of defect wasn't checked systematically, but donors' levels deeper than 0.1 eV were 0.3 eV from measured ones on average, and anion vacancies' 0.5 eV."}}, "run_times": {"this_property": ["Our DFT code, r²SCAN single point (10 atoms, 98 k-points): 6 s on 4 vCPUs (Intel Xeon Platinum 8488C).", "Our DFT code, HSE06 single point with band energies (10 atoms, 128 k-points, bands at 1 k-point): 42 s on 16 vCPUs (Intel Xeon).", "Our DFT code, r²SCAN single point with band energies (10 atoms, 192 k-points, bands at 4 k-points): 6 s on 4 vCPUs (Intel Xeon).", "Our DFT code, r²SCAN DFPT Γ-point phonons, permittivity and Born charges with their ground state (10 atoms, 128 k-points, further k-points of its own for the field's response): 19 s on 16 vCPUs (AMD EPYC).", "pydefect, finite-size charge corrections, 20 runs: 2 to 4 s each on 4 vCPUs (AMD EPYC), summing to 57 s.", "Its runs, timed or not, include those on the perfect crystal, and the semilocal search for the defect's structures."]}}